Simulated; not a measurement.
{"formula": "TiNbRu2", "space_group": "P4/mmm", "property": "Mössbauer parameters", "of": {"nucleus": "99Ru"}, "method": {"name": "r²SCAN", "program": "dft", "known_error": "In our tests its isomer shifts missed 11 measured ones by 0.06 mm/s on average, of a range of 1.9."}, "notes": ["The parameters are for atoms at rest. Velocities are for the γ ray of 89.4 keV. The coupling is eQVzz, for the excited level's tabulated quadrupole moment Q of +231 mb (Stone, IAEA, INDC(NDS)-0833, 2021).", "The isomer shift is against Ru metal, from the density at the nucleus by a straight line that is fitted to the measured shifts of 11 sites. Four of those are complex ions, which we calculated in salts of our own choice. We haven't compared this nucleus's calculated couplings with measured ones."], "values": {"sites": {"Ru": {"isomer_shift_mm_per_s": 0.03, "quadrupole_coupling_mm_per_s": 0.19, "Vzz_1e21_V_per_m2": 2.5, "asymmetry": 0, "Vzz_axis": "along c"}}}, "structure": {"cell": {"a": 3.083, "c": 6.329}, "sites": [["Ti", "1a", 0, 0, 0], ["Nb", "1b", 0, 0, 0.5], ["Ru", "2h", 0.5, 0.5, 0.2368]], "relaxed_in": "r²SCAN", "starting_structure": "a calculated one from the Alexandria database"}, "ground_state": {"method": "r²SCAN", "program": "dft", "energy_above_hull_meV_per_atom": 29, "magnetic_order": "none"}, "notes_on_the_results": {"notes": ["By Löwdin's projections, Ru's d orbitals hold 7.37 electrons, and dxy + dx²−y² − (dxz + dyz)/2 − dz² is +0.01, with z along the axis of Vzz. These counts move charge from anions to cations, so they compare only between sites with like neighbours, and to about 0.03 electron. A positive imbalance makes Vzz more positive, but uneven p orbitals, which aren't counted, often outweigh it."]}, "run_times": {"this_property": ["r²SCAN single point with electric field gradients (4 atoms, 16,224 k-points): 14 s on 16 vCPUs (AMD EPYC).", "r²SCAN single point with electric field gradients (4 atoms, 6,084 k-points): 17 s on 4 vCPUs (AMD EPYC).", "r²SCAN single point (4 atoms, 3,388 k-points): 11 s on 4 vCPUs (AMD EPYC).", "Together these used 5.6 vCPU-minutes."]}}